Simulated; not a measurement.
{"formula": "ScPt", "space_group": "Pm-3m", "property": "relaxed structure and ground state", "method": {"name": "HSEsol", "program": "dft", "in_general": "The crystal is relaxed with density functional theory in a plane-wave PAW code, using HSEsol, a hybrid of PBEsol with a quarter of exact exchange at short range, with spin. DFT starts from a learned potential's guess (PET-MAD or PET-OMat) where that lies near the starting structure, and from the starting structure too where the guess goes far. A few collinear magnetic orders are tried wherever a moment survives, and the relaxation keeps the starting symmetry unless such an order lowers it. All this is at 0 K, for perfectly ordered crystals, without zero-point energy, spin–orbit coupling, a Hubbard U or long-range dispersion forces. Here r²SCAN relaxes each crystal first and searches its magnetic orders. HSEsol then relaxes it again on a coarser k-mesh, and its energy is corrected to the usual mesh by the change that r²SCAN shows between the two. In HSE06, where we tested it, that leaves an error of about 2 meV per atom in an insulator, and up to 20 in a metal. Where both functionals give a crystal no moments and a gap of over 0.15 eV, and r²SCAN shows that the coarser mesh displaces its structure, that is corrected in the same way.", "caveats": ["HSEsol keeps HSE06's screening length, which HSE06's authors chose partly by its agreement with 13 solids' measured band gaps."]}, "notes": ["HSEsol began from r²SCAN's result, and ran on a coarser k-mesh. Its energy is corrected to the usual mesh by the change that r²SCAN shows between the two, which in a metal leaves it uncertain by 5 to 20 meV per atom."], "structure": {"cell": {"a": 3.259}, "sites": [["Sc", "1a", 0, 0, 0], ["Pt", "1b", 0.5, 0.5, 0.5]], "relaxed_in": "HSEsol", "starting_structure": "a measured one from the Crystallography Open Database", "before_relaxation": {"space_group": "Pm-3m", "cell": {"a": 3.268}, "sites": [["Sc", "1a", 0, 0, 0], ["Pt", "1b", 0.5, 0.5, 0.5]]}}, "values": {"volume_Å3_per_atom": 17.31, "density_g_per_cm3": 11.52, "formation_energy_eV_per_atom": -1.346, "band_gap_eV": 0.0, "magnetic_order": "none"}, "measured": ["Measured at an unlisted temperature: a = 3.268 Å (Physical Review, Section A 137, 119, 1965; COD 1523662). The relaxed volume is 0.8% smaller."], "notes_on_the_results": {"notes": ["Relaxed ScPt: space group Pm-3m, 2 atoms in the primitive cell, 17.31 Å³ per atom, 11.52 g/cm³", "Neighbours: Sc has 8 Pt at 2.82 Å and 6 Sc at 3.26 Å. Pt has 8 Sc at 2.82 Å and 6 Pt at 3.26 Å.", "Formation energy: −1.346 eV per atom, from hcp Sc (space group P6_3/mmc, ferromagnetic in the lowest state that our search found in HSEsol, unlike the real metal) and fcc Pt (space group Fm-3m, ferromagnetic in the lowest state that our search found in HSEsol, unlike the real metal).", "Magnetism: no moments. No lower state with moments came from a search in r²SCAN, or from a start with high spins in HSEsol.", "r²SCAN had relaxed the crystal to 17.72 Å³ per atom.", "Band gap (HSEsol): none, so it is a metal."]}, "run_times": {"this_calculation": ["r²SCAN single point, 6 runs (2 atoms): from 5 s (256 k-points, spin-polarised) to 7 s (6,912 k-points) on 4 vCPUs (Intel Xeon), summing to 33 s.", "r²SCAN relaxation, 2 runs (2 atoms, 4 steps): 7 s (2,916 k-points) and 10 s (5,488 k-points) on 4 vCPUs (Intel Xeon).", "HSEsol single point, 3 runs (2 atoms, 1,372 k-points): from 24 s to 74 s (spin-polarised) on 16 vCPUs (AMD EPYC), summing to 2.4 min.", "HSEsol relaxation (2 atoms, 1,372 k-points, 5 steps): 4.2 min on 16 vCPUs (Intel Xeon).", "Together these used 1.8 vCPU-hours."]}}